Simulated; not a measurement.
{"formula": "Hf4CoP", "space_group": "P4/mcc", "property": "Raman spectrum", "method": {"name": "harmonic modes at Γ, from force constants by perturbation theory in r²SCAN", "program": "The DFT code, with our own scripts for the modes and their symmetries", "known_error": "In our tests on 8 metals, half of 23 measured Raman lines were met within 2.1%, but three were 13 to 15% off."}, "notes": ["Only a few kinds of bond are examined in naming a mode's motion, so it may also stretch others.", "The lines' areas aren't calculated.", "The k-points can move a metal's low modes far: in our tests a denser mesh raised one by half in one metal, and made a large imaginary one real in another.", "The values leave out spin–orbit coupling.", "The remaining notes are on the crystal's structure and ground state.", "r²SCAN puts the magnetic metals Cr, Fe and Co too low in energy beside many of their compounds, so one that has been made can seem unstable, most of all where that element is among its competing phases."], "caution": "Some of these results are doubtful; see the notes after them.", "values": {"lines_allowed_by_symmetry": 10, "strongest_line_cm-1": null, "strongest_line_percent_of_area": null, "strongest_line_efficiency_1e-9_per_cm_per_sr": null, "total_efficiency_1e-9_per_cm_per_sr": null, "lines": [{"frequency_cm-1": 77, "symmetry": "Eg", "kinetic_energy_and_motion": "Hf 99%"}, {"frequency_cm-1": 94, "symmetry": "B2g", "kinetic_energy_and_motion": "Hf 100%"}, {"frequency_cm-1": 110, "symmetry": "B1g", "kinetic_energy_and_motion": "Hf 100%"}, {"frequency_cm-1": 123, "symmetry": "Eg", "kinetic_energy_and_motion": "Hf 95%"}, {"frequency_cm-1": 139, "symmetry": "B1g", "kinetic_energy_and_motion": "Hf 100%"}, {"frequency_cm-1": 140, "symmetry": "A1g", "kinetic_energy_and_motion": "Hf 100%"}, {"frequency_cm-1": 145, "symmetry": "A1g", "kinetic_energy_and_motion": "Hf 100%"}, {"frequency_cm-1": 146, "symmetry": "B2g", "kinetic_energy_and_motion": "Hf 100%"}, {"frequency_cm-1": 196, "symmetry": "Eg", "kinetic_energy_and_motion": "Co 97%"}, {"frequency_cm-1": 305, "symmetry": "Eg", "kinetic_energy_and_motion": "P 97%; stretches Hf–P"}], "optical_modes_by_where_symmetry_allows_them": {"Raman": "2A1g + 2B1g + 2B2g + 4Eg", "infrared": "2A2u + 5Eu", "neither Raman nor infrared": "A1u + 4A2g + B1u + B2u"}}, "structure": {"cell": {"a": 6.318, "c": 5.356}, "sites": [["Hf", "8m", 0.1577, 0.3296, 0], ["Co", "2a", 0, 0, 0.25], ["P", "2c", 0.5, 0.5, 0.25]], "relaxed_in": "r²SCAN", "starting_structure": "a calculated one from the Materials Project"}, "ground_state": {"method": "r²SCAN", "program": "dft", "energy_above_hull_meV_per_atom": 101, "magnetic_order": "none"}, "notes_on_the_results": {"notes": ["In r²SCAN the crystal has no gap, so any laser would be in resonance.", "A separate calculation of its harmonic spectrum, by frozen waves, found no imaginary mode at its own wavevectors."]}, "run_times": {"this_property": ["r²SCAN DFPT Γ-point phonons with their ground state (12 atoms, 384 k-points): 37 min on 16 vCPUs (Intel Xeon)."]}}